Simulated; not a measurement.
{"formula": "C10H11N3O5", "space_group": "P-1", "property": "orbital make-up of the electronic states", "method": {"name": "r²SCAN+rVV10, with Löwdin's projections of the states", "program": "our DFT code", "known_error": "In our tests on 61 crystals, our DFT code and VASP agreed within 0.05 eV on a centre and 1 point on a share nine times in ten, but another choice of orbitals often changes a share by 10 to 60% of itself, and typically moves a centre by 0.1 eV, or by 0.3 for an early metal's d and 0.7 for a metal's p."}, "notes": ["Our DFT code projects the states on free atoms' orbitals, made orthogonal by Löwdin's method, and our own script averages over energy, so counts and shares are approximate.", "A shell's centre is the mean energy of the middle 80% of its filled states, over all its element's atoms, and its marks are the means around their 10% and 90% points. Its count includes its share of the bonds, so a formally empty shell has one too.", "Energies are from the valence-band top, and states are counted down to −12 eV. A shell may have gaps between its marks, so its centre is a mean and needn't be a level. Weight in a distant band can pull a mark far out, and the centre too.", "The shares of the highest filled and the lowest empty state are means over any states that are degenerate with them. Those within 0.3 eV can differ, since a flatter band nearby can outweigh that state.", "The rest of the states lies in shells that aren't named, such as most elements' outer s, or in no orbital, as between the atoms.", "The remaining notes are on the crystal's structure and ground state.", "In a crystal of molecules, the gap in r²SCAN+rVV10 was typically 35 to 45% narrower than by G₀W₀ in our tests."], "caution": "Some of these results are doubtful; see the notes after them.", "values": {"filled_shells": {"C 2p": {"electrons_per_atom": 2.6, "centre_eV": -4.61, "lower_mark_eV": -9.1, "upper_mark_eV": -1.0}, "H 1s": {"electrons_per_atom": 0.6, "centre_eV": -5.66, "lower_mark_eV": -10.1, "upper_mark_eV": -2.9}, "O 2p": {"electrons_per_atom": 4.6, "centre_eV": -3.3, "lower_mark_eV": -7.8, "upper_mark_eV": -0.7}, "N 2p": {"electrons_per_atom": 3.2, "centre_eV": -5.75, "lower_mark_eV": -10.2, "upper_mark_eV": -0.5}}, "shares_within_0.3_eV_of_the_valence_band_top_percent": {"O 2p": 43, "C 2p": 34, "N 2p": 19, "H 1s": 1, "the rest": 3}, "shares_within_0.3_eV_of_the_conduction_band_bottom_percent": {"O 2p": 42, "N 2p": 28, "C 2p": 27, "the rest": 3}, "shares_of_the_highest_filled_state_percent": {"C 2p": 66, "O 2p": 25, "N 2p": 6, "H 1s": 1, "the rest": 2}, "shares_of_the_lowest_empty_state_percent": {"O 2p": 44, "N 2p": 27, "C 2p": 27, "the rest": 2}}, "structure": {"cell": {"a": 6.657, "b": 8.106, "c": 10.554, "alpha": 83.36, "beta": 77.17, "gamma": 70.43}, "sites": [["C", "2i", 0.0379, 0.3115, 0.2433], ["C", "2i", 0.1336, 0.1506, 0.1622], ["C", "2i", 0.1685, 0.1702, 0.0271], ["C", "2i", 0.1702, 0.4386, 0.2047], ["C", "2i", 0.1912, 0.9819, 0.2204], ["C", "2i", 0.1993, 0.5879, 0.7701], ["C", "2i", 0.1922, 0.6485, 0.5545], ["C", "2i", 0.2553, 0.0205, 0.9551], ["C", "2i", 0.2828, 0.8346, 0.1458], ["C", "2i", 0.3138, 0.8517, 0.0114], ["H", "2i", 0.0939, 0.5536, 0.2635], ["H", "2i", 0.1396, 0.2383, 0.429], ["H", "2i", 0.1314, 0.298, 0.9775], ["H", "2i", 0.1651, 0.9641, 0.3255], ["H", "2i", 0.181, 0.4792, 0.102], ["H", "2i", 0.3339, 0.374, 0.2238], ["H", "2i", 0.3319, 0.706, 0.1931], ["H", "2i", 0.3643, 0.188, 0.5856], ["H", "2i", 0.3809, 0.7386, 0.952], ["H", "2i", 0.4811, 0.4947, 0.6212], ["H", "2i", 0.5122, 0.1354, 0.4486], ["O", "2i", 0.2611, 0.1908, 0.7644], ["O", "2i", 0.2639, 0.5345, 0.8709], ["O", "2i", 0.2579, 0.6455, 0.4361], ["O", "2i", 0.3515, 0.9102, 0.7503], ["O", "2i", 0.3729, 0.2086, 0.4923], ["N", "2i", 0.0109, 0.2686, 0.3822], ["N", "2i", 0.2909, 0.0417, 0.8145], ["N", "2i", 0.3186, 0.5675, 0.6469]], "relaxed_in": "r²SCAN+rVV10", "starting_structure": "a measured one from the Crystallography Open Database"}, "ground_state": {"method": "r²SCAN+rVV10", "program": "our DFT code", "energy_above_hull_meV_per_atom": 273, "magnetic_order": "none"}, "notes_on_the_results": {"notes": ["What a shell has below the lowest energy that is counted, as in the 2s bands of N, O and F, is left out, so its count can be short. That limit may run through a band here, so the marks and centres of H 1s and N 2p may depend on it.", "The remaining notes are on the crystal's structure and ground state.", "Its volume ends 8% smaller than in the measured structure from which it began. The calculation leaves out thermal and zero-point expansion."]}, "run_times": {"this_property": ["Our DFT code, r²SCAN+rVV10 single point with density of states (58 atoms, 48 k-points, 432-point k-mesh for the density of states): 2.9 min on 16 vCPUs (AMD EPYC)."]}}